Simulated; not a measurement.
{"formula": "Ni2MnSb", "space_group": "Fm-3m", "property": "surface energy and work function", "of": {"face": "(1 1 1)", "termination": "half a plane of Sb, with Ni at 0.87 Å beneath it as cut"}, "method": {"name": "r²SCAN on a slab", "program": "dft", "known_error": "In our r²SCAN tests on four faces of Fe and Ni, work functions were 0.25 to 1.0 eV too low, and Fe's mean surface energy matched measurement; other magnets' are untested."}, "notes": ["The slab was started in the crystal's magnetic order, and no other was tried at the face.", "The surface stress is rough: in our test on one face of a metal, it went from 0.8 to 1.9 N/m with the mesh and the thickness.", "The moments are sizes, for each element's outermost atoms, however deep those lie. Each is within a sphere whose radius is about 0.4 of its atom's shortest bond, so a change in that bond at the face changes the value by that alone.", "The cut leaves half of one plane on each side, and a face that ends in a whole plane can have very different values.", "The cut breaks 25.4 Ni–Sb (2.61 Å), 19.1 Mn–Sb (3.01 Å), 19.1 Ni–Ni (3.01 Å) and 12.7 Ni–Mn (2.61 Å) bonds per nm², for the two new faces together.", "The slab is bare and stoichiometric. A learned potential (PET-OMat) chose its cut and starting positions, from which r²SCAN relaxed it. A reconstruction may have been missed, and no other thickness was tried.", "The values leave out spin–orbit coupling.", "The remaining notes are on the crystal's structure and ground state.", "r²SCAN can give a metal moments that are too large, or that the real one lacks, and can choose the wrong order."], "structure": {"cell": {"a": 6.029}, "sites": [["Ni", "8c", 0.25, 0.25, 0.25], ["Mn", "4a", 0, 0, 0], ["Sb", "4b", 0.5, 0.5, 0.5]], "relaxed_in": "r²SCAN", "starting_structure": "a measured one from the Crystallography Open Database", "slab": {"atoms": 24, "thickness_A": 10.4, "surface_cell": {"a": 4.26, "b": 7.38, "gamma": 90.0}}}, "values": {"surface_energy_J_per_m2": 1.27, "work_function_eV": 4.85, "tensile_surface_stress_averaged_over_directions_N_per_m": 2.5, "outer_atoms_move_out_from_slab_middle_A": {"Sb": -0.06}, "moment_within_spheres_of_topmost_atoms_μB": {"Mn": 3.88}, "their_moment_within_spheres_in_the_crystal_μB": {"Mn": 3.86}}, "ground_state": {"method": "r²SCAN", "program": "dft", "energy_above_hull_meV_per_atom": 109, "magnetic_order": "ferromagnetic"}, "notes_on_the_results": {"notes": ["Another cut of this face gives 1.34 J/m², as the mean of its two sides."]}, "run_times": {"this_property": ["The learned potential PET-OMat, first guess at the structure, which DFT may not use (4 atoms): 7 s on 4 vCPUs (Intel Xeon).", "The learned potential PET-OMat, screening and relaxations of candidate slabs, 3 runs (at most 96 atoms): from 24 s (1 face) to 72 s (8 faces) on 16 vCPUs, summing to 2.3 min.", "r²SCAN relaxation in a fixed cell (20 atoms, 54 k-points, spin-polarised, cell with vacuum, 4 steps): 3.8 min on 4 vCPUs (Intel Xeon Platinum 8259CL).", "r²SCAN single point, 3 runs (spin-polarised): from 84 s (4 atoms, 3,627 k-points) to 2.7 min (20 atoms, 117 k-points, cell with vacuum) on 4 vCPUs, summing to 6.5 min.", "r²SCAN relaxation in a fixed cell, 5 runs (spin-polarised, cell with vacuum): from 26 s (12 atoms, 81 k-points, 5 steps) to 2.1 min (32 atoms, 45 k-points, 4 steps) on 16 vCPUs (AMD EPYC), summing to 5.4 min.", "r²SCAN single point, 6 runs (spin-polarised): from 18 s (12 atoms, 169 k-points, cell with vacuum) to 98 s (32 atoms, 91 k-points, cell with vacuum) on 16 vCPUs (AMD EPYC), summing to 6.2 min.", "r²SCAN single point, 2 runs (4 atoms, spin-polarised): 30 s (3,211 k-points) and 38 s (3,718 k-points) on 4 vCPUs (AMD EPYC).", "Together these used 4.5 vCPU-hours.", "These runs were for 6 cuts of its faces together."]}}